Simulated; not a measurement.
{"formula": "SrCd5Cl12", "space_group": "C2/m", "property": "refractive index and optical absorption", "method": {"name": "r²SCAN+rVV10 by independent particles, moved to HSE06's gap, without excitons, local fields, phonons or spin–orbit coupling", "program": "dft", "known_error": "In our tests on 54 crystals with direct gaps over 1.2 eV, it missed the refractive index measured below the gap by 3% on average, while Abbe numbers were about a quarter too high, and absorption near the edge was often only half the measured."}, "notes": ["Local fields would lower the index and the absorption most for light polarised perpendicular to its layers. In our tests on four layered semiconductors, that index less the one within the layers was 0.2 to 0.6 too high, so a large birefringence may be half the real one, and a small one many times too small or of the wrong sign.", "The onsets rest on HSE06's gap, which is too narrow in such halides, and leave out excitons, which lower a real edge and so take back part of that error. In our tests on five, that gap lay from 1.5 eV under the measured edge of absorption to 0.3 above it.", "The remaining notes are on the crystal's structure and ground state.", "The gap of a halide in r²SCAN+rVV10 is typically 25 to 35% too narrow, by our tests."], "structure": {"cell": {"a": 6.776, "b": 11.736, "c": 11.809, "beta": 101.03}, "sites": [["Sr", "2a", 0, 0, 0], ["Cd", "2d", 0, 0.5, 0.5], ["Cd", "4g", 0, 0.3333, 0], ["Cd", "4h", 0, 0.1665, 0.5], ["Cl", "4i", 0.1249, 0, 0.3779], ["Cl", "4i", 0.3179, 0, 0.8715], ["Cl", "8j", 0.1275, 0.3339, 0.3807], ["Cl", "8j", 0.2232, 0.1804, 0.1287]], "relaxed_in": "r²SCAN+rVV10", "starting_structure": "a calculated one from the Alexandria database"}, "values": {"refractive_index_at_long_wavelengths": 1.81, "electronic_permittivity": 3.29, "refractive_index_at_589_nm": 1.84, "refractive_index_at_589_nm_by_polarisation": {"perpendicular to the ab plane": 1.82, "along b": 1.86, "along a": 1.86}, "birefringence_at_long_wavelengths": 0.039, "birefringence_at_589_nm": 0.041, "abbe_number": 38, "onset_of_direct_absorption_at_1_per_μm_eV": 5.16, "onset_above_band_gap_eV": 0.17, "onset_of_direct_absorption_at_10_per_μm_eV": 5.92, "direct_absorption_at_589_nm_per_μm": 0, "efficiency_of_an_ideal_solar_cell_0.5_μm_thick_by_direct_absorption_percent": 0.0}, "ground_state": {"method": "r²SCAN+rVV10", "program": "dft", "energy_above_hull_meV_per_atom": 31, "magnetic_order": "none"}, "notes_on_the_results": {"notes": ["Every transition is moved up by 0.82 eV, which makes the least direct gap 5.07 eV, as in HSE06. The band gap in HSE06 is 5.00 eV, and without phonons nothing is absorbed between the two. The calculated cell is nearly 3 copies of a smaller one, whose bands it folds together, so the least direct gap here may be an indirect gap of that smaller cell.", "The transition across r²SCAN+rVV10's least direct gap, at Γ in this cell's folded zone, is allowed: its Kane energy 2|p|²/m is 1.04 eV, as a mean over polarisations. Another strong transition lies only 0.08 eV higher, and isn't counted.", "Some polarisation reaches 1 per μm at 5.10 eV, and at 5.43 eV all of them do, a spread of 0.33 eV. The first polarisation lies perpendicular to the ab plane and the last along a, 87° apart.", "Up to 12 eV, the mean ε₂, smoothed by 0.1 eV, has peaks of 6.3 at 8.8 eV and 5.2 at 11.3 eV."]}, "run_times": {"this_property": ["HSE06 single point with band energies (18 atoms, 12 k-points, bands at 6 k-points): 32 s on 16 vCPUs (Intel Xeon).", "r²SCAN+rVV10 single point with independent-particle optics (18 atoms, 45 k-points, 186 bands, k·p interpolation between the k-points): 49 s on 16 vCPUs (Intel Xeon).", "r²SCAN+rVV10 single point with independent-particle optics (18 atoms, 45 k-points, 1 k-point for the optics, 47 empty bands): 19 s on 16 vCPUs (Intel Xeon).", "Together these used 27 vCPU-minutes."]}}